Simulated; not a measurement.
{"formula": "Hf4SiN3", "space_group": "P6_3/mmc", "property": "optical response and colour of a metal", "method": {"name": "r²SCAN", "program": "dft", "known_error": "In our tests on 21 metals, its reflectance near 633 nm missed the measured one by 4 percentage points in the median, but by 19 to 28 in copper, TiN and AuAl₂, and in an earlier test by 38 in VN."}, "notes": ["The spectrum is that of independent particles, without local fields or spin–orbit coupling. The free electrons' damping isn't calculated, but taken as 0.1 eV. The transitions between bands are smeared by 0.1 eV, and their lifetimes, which would smooth peaks and dips, are left out.", "A reflectance is a flat surface's at normal incidence, and the colour is that of its mirror reflection in daylight. They and ε are means over polarisations. The film is free-standing and has that mean ε, and the sunlight is AM1.5G. The sphere is far smaller than the wavelength, and a value for a range is a mean over photon energy. The dip is the lowest clear local minimum from 390 to 750 nm, and its place is only rough.", "The lowest plasmon is taken as the first energy at which ε₁ rises through zero with an ε₂ under 2, or under 5 if that zero is sharp. The strongest peak of energy loss can lie far higher. Over 8 eV ε₁ often grazes zero, so the plasmon can be many eV wide, and another zero could have counted. Its energy hasn't been tested against measurement."], "structure": {"cell": {"a": 3.202, "c": 23.754}, "sites": [["Hf", "4e", 0, 0, 0.1641], ["Hf", "4f", "1/3", "2/3", 0.0565], ["Si", "2c", "1/3", "2/3", 0.25], ["N", "2a", 0, 0, 0], ["N", "4f", "1/3", "2/3", 0.6089]], "relaxed_in": "r²SCAN", "starting_structure": "a calculated one from the Open Quantum Materials Database"}, "values": {"unscreened_plasma_energy_of_free_electrons_eV": 4.78, "least_unscreened_plasma_energy_over_polarisations_eV": 4.57, "polarisation_of_plasmon_and_onset": "none, as they are those of the mean ε", "lowest_plasmon_eV": 18.74, "interband_onset_eV": null, "reflectance_percent": {"450 nm": 72, "550 nm": 69, "633 nm": 66, "650 nm": 66}, "permittivity_at_633_nm": {"ε1": -11, "ε2": 24}, "dip_in_reflectance": {"wavelength_nm": 500, "reflectance_percent": 65}, "interband_ε2": {"0.5 eV": 63, "0.75 eV": 43, "1 eV": 45, "1.25 eV": 52, "1.5 eV": 32, "2 eV": 24, "3 eV": 6.0, "5 eV": 5.0}, "plasmonic_quality_−ε1/ε2_at_633_nm": 0.44, "colour_CIELAB": {"L*": 86, "a*": 0, "b*": -1, "C*": 1}, "sunlight_absorbed_by_an_opaque_piece_percent": 32, "daylight_through_a_10_nm_film_percent": 20, "width_of_hyperbolic_range_eV": 0.0, "absorption_of_a_small_sphere_in_water_um2_per_um3": {"400 to 700 nm": 19, "700 to 1350 nm": 3.6}, "mean_interband_ε2_from_800_to_2500_nm": 46}, "ground_state": {"method": "r²SCAN", "program": "dft", "energy_above_hull_meV_per_atom": 126, "magnetic_order": "none"}, "notes_on_the_results": {"notes": ["The free electrons' plasma energy is 4.78 eV (4.9 across c and 4.6 along c). The mean ε₁ first rises through zero at 1.04 eV, but with an ε₂ of 48 that is too damped to count as a plasmon. The lowest zero that is sharp, or has little loss, is the plasmon at 18.74 eV.", "The mean ε₂ of the transitions between bands is already over 1 at 0.3 eV, the lowest energy that is looked at, so no onset is given. A clear window, in which it stays under 1 just above the plasmon, is looked for only where the plasmon lies under 5 eV.", "Between 0.5 and 5 eV, a small sphere of it in water absorbs with its most prominent peak at 3.84 eV, where its cross-section for each volume is 67 μm² per μm³ and ε is −1.9 + 5.1i for the polarisation that absorbs most. The sphere's plasmon needs ε₁ near −3.5 and a small ε₂.", "From 3.82 eV to 4.35 eV, ε₁ is negative for one polarisation and positive for another, and that is the widest of several such stretches. But to count as hyperbolic it has to be larger in size than ε₂ in both, and no such range is 0.05 eV wide. Within that stretch it comes nearest at 4.02 eV, where ε is −1.1 + 4.7i across c and 1.2 + 5.1i along c."]}, "run_times": {"this_property": ["r²SCAN single point with independent-particle optics (16 atoms, 392 k-points, 233 bands, k·p interpolation between the k-points): 3.8 min on 4 vCPUs (AMD EPYC)."]}}